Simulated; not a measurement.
{"material": "amorphous Hf₀.₆Zr₀.₄O₂ on monolayer MoS₂", "family": "amorphous insulators on monolayer channels", "design": {"channel": "MoS2", "host": "Hf", "guest": "Zr", "share": 0.4, "nitrogen": 0}, "what": "one periodic stack of amorphous Hf₀.₆Zr₀.₄O₂ and monolayer MoS₂, with two interfaces", "formula": "Hf21Mo12Zr14H8O74S24", "method": "A stack is periodic, with one perfect trigonal prismatic sheet of 12 formula units between the two faces of a film of the insulator. The film was melted and quenched alone by the learned potential PET-MAD, with every mass set to 25 u, and four hydrogens on each face, which extra anions balance (two H₂O in an oxide). Restraints kept it within 21 Å, the anions apart, and each hydrogen on an anion near its face. That potential, with D3's dispersion, laid the sheet on the film and set the stack's height. Then r²SCAN+rVV10 relaxed its atoms for up to about eight steps at Γ, and r²SCAN at one other k-point lined up the sheet and the film's middle by the potentials at their atoms. The insulator's edges are medians over 6 cells of the glass alone, which PET-MAD quenched and r²SCAN relaxed. They are from PBE0 with 1/ε∞ of exact exchange, in one snapshot of PET-MAD's zero-point and 300 K vibrations. The sheet is cut from the 2H crystal, as r²SCAN+rVV10 relaxes that. Its edges are the free sheet's in HSE06, each moved as spin–orbit coupling moves r²SCAN's. The code is our DFT code, but for the crystal, the spin–orbit shifts and the glass's ε∞, which are VASP's.", "check_against_measurements": {"summary": "This method failed its check, against 20 barriers for holes by photoemission on MoS₂ and WS₂ of one or more layers. A change of insulator was 1.31 eV off (root mean square), where 0.5 was allowed and predicting no change gives 1.28. The values were 1.0 eV off, and the worst, one each of TiO₂ and ZnO, 2.5 eV. Three changes of channel on silica were 0.95 eV off, against 0.57. Six conduction edges by internal photoemission were from 0.4 eV too low to 1.4 eV too high. These figures are from before hydrogen was tethered to the anions in the melt. The channel's gap, which the barrier for electrons subtracts, is unchecked, as are the density, the permittivity and the bonds.", "properties": {}}, "caveats": ["The barriers rest on the dipoles of the film's faces, which the potential and the assumed amount of hydrogen set, and the standard errors leave that out. The potential feels no long-range field, and nothing keeps a film unpolarised. So a stack's barriers are for the film's middle, between faces whose own can differ by 2 eV. An insulator that is grown on a sheet may meet it quite differently, and its screening of the sheet's gap isn't included.", "A stack has a gap if r²SCAN gives it over 0.3 eV at its one k-point. The others are averaged in, and the mean is unsound if they are the majority.", "By our own rule, a cell is partly crystallised if its cations' strongest Bragg peak is over half a perfect crystal's. Glassy ones have 0.15 to 0.4 of it, and some lie between.", "The hybrid's gaps of these glasses can miss those of real films by about 2 eV either way. Silica's is 9.9 eV against a measured 8.9 (Afanas'ev and Stesmans, 2000).", "The quick quench leaves defects in some films, such as molecules of water, or silicon with under four anions."], "against_photoemission": "This very pair wasn't compared. In the check's Hf₀.₆₄Al₀.₃₆O₁.₈₂ on multilayer MoS₂, the barrier for holes is 0.34 eV below one group's measured value. In the check's HfO₂ on multilayer MoS₂, the barrier for holes is 0.19 eV above the median of 2 series of measurements (whose values span 0.2 eV). This design may miss by another amount.", "this_stack": {"electron_barrier_ev": 1.403, "hole_barrier_ev": 2.306, "r2scan_gap_at_one_k_point_ev": 2.131}, "mean_of_all_stacks": {"electron_barrier_ev": 2.072, "hole_barrier_ev": 1.637, "percent_with_a_gap": 100.0}, "partly_crystallised": false, "strongest_bragg_peak_of_the_cations": 0.353, "closest_pair_across_without_hydrogen": {"atoms": "S–O", "angstrom": 2.98}, "hydrogens_on_no_anion": 0, "oxygens_with_two_or_more_hydrogens": 1, "quench_ps": 13.8, "structure_from_learned_potential": {"lattice_angstrom": [[11.0, 0.0, 0.0], [-5.5, 9.526, 0.0], [0.0, 0.0, 24.725]], "sites_fractional": [["Mo", 0.1569, 0.6616, 0.0598], ["S", 0.8234, 0.3281, 0.9969], ["S", 0.8236, 0.3297, 0.1226], ["Mo", 0.323, 0.9948, 0.0599], ["S", 0.9909, 0.6624, 0.9968], ["S", 0.9895, 0.6616, 0.1225], ["Mo", 0.1557, 0.1615, 0.0599], ["S", 0.8235, 0.8292, 0.9971], ["S", 0.8232, 0.8283, 0.1227], ["Mo", 0.3225, 0.4942, 0.0597], ["S", 0.9894, 0.1618, 0.9972], ["S", 0.99, 0.1627, 0.1229], ["Mo", 0.4898, 0.8288, 0.0604], ["S", 0.1562, 0.4947, 0.9969], ["S", 0.1564, 0.4949, 0.1227], ["Mo", 0.4897, 0.3283, 0.0596], ["S", 0.1566, 0.9959, 0.9973], ["S", 0.1563, 0.9956, 0.1229], ["Mo", 0.6568, 0.6613, 0.0597], ["S", 0.3222, 0.3275, 0.9968], ["S", 0.3223, 0.3273, 0.1223], ["Mo", 0.8232, 0.9956, 0.0602], ["S", 0.4898, 0.6622, 0.9973], ["S", 0.4899, 0.6617, 0.1222], ["Mo", 0.6567, 0.1621, 0.0601], ["S", 0.3245, 0.8285, 0.9975], ["S", 0.3227, 0.8285, 0.123], ["Mo", 0.8236, 0.4949, 0.0594], ["S", 0.4897, 0.1611, 0.9969], ["S", 0.4897, 0.1626, 0.1228], ["Mo", 0.9903, 0.8288, 0.0598], ["S", 0.657, 0.4951, 0.9968], ["S", 0.6576, 0.495, 0.1222], ["Mo", 0.9895, 0.3283, 0.0599], ["S", 0.6561, 0.9949, 0.9978], ["S", 0.6566, 0.9959, 0.1233], ["O", 0.5991, 0.093, 0.257], ["O", 0.8433, 0.3004, 0.3305], ["Hf", 0.9427, 0.3126, 0.6647], ["O", 0.9104, 0.5966, 0.4578], ["Zr", 0.9114, 0.7772, 0.4121], ["Hf", 0.3789, 0.0942, 0.6033], ["O", 0.1393, 0.2316, 0.4787], ["O", 0.5127, 0.1947, 0.5398], ["Zr", 0.6258, 0.1958, 0.3234], ["O", 0.4253, 0.2849, 0.6426], ["Zr", 0.9259, 0.5874, 0.6247], ["Zr", 0.5598, 0.6616, 0.4172], ["Hf", 0.9839, 0.9043, 0.6352], ["O", 0.6787, 0.9902, 0.7524], ["Hf", 0.1747, 0.5382, 0.5666], ["Hf", 0.182, 0.1825, 0.392], ["O", 0.33, 0.4659, 0.7833], ["O", 0.7279, 0.6838, 0.4719], ["O", 0.5507, 0.4082, 0.468], ["O", 0.8569, 0.7232, 0.5883], ["Zr", 0.2266, 0.4966, 0.7276], ["Hf", 0.6739, 0.1123, 0.8165], ["O", 0.2286, 0.9381, 0.5376], ["Hf", 0.6992, 0.2132, 0.5718], ["Hf", 0.9556, 0.2254, 0.5067], ["O", 0.938, 0.3239, 0.5771], ["O", 0.9281, 0.67, 0.3517], ["Zr", 0.8688, 0.4549, 0.7733], ["O", 0.4832, 0.0749, 0.8325], ["O", 0.184, 0.0545, 0.6435], ["O", 0.4972, 0.9775, 0.5946], ["O", 0.0888, 0.5245, 0.6432], ["O", 0.6134, 0.8395, 0.4724], ["O", 0.6671, 0.3232, 0.3942], ["O", 0.6903, 0.4646, 0.7656], ["Zr", 0.4274, 0.9072, 0.4034], ["O", 0.2099, 0.7703, 0.4206], ["O", 0.0093, 0.3931, 0.7419], ["O", 0.8995, 0.0186, 0.4676], ["Hf", 0.6056, 0.3713, 0.6898], ["O", 0.0771, 0.4489, 0.4869], ["Hf", 0.5234, 0.2056, 0.4541], ["O", 0.2914, 0.2176, 0.3289], ["Hf", 0.5235, 0.6254, 0.6243], ["Hf", 0.5773, 0.0146, 0.6813], ["O", 0.3725, 0.9748, 0.6963], ["O", 0.4368, 0.2922, 0.7479], ["O", 0.284, 0.7036, 0.505], ["O", 0.086, 0.9756, 0.4119], ["O", 0.7674, 0.1358, 0.6462], ["Hf", 0.165, 0.7891, 0.735], ["O", 0.5162, 0.5378, 0.3553], ["O", 0.5315, 0.5066, 0.5591], ["Hf", 0.1223, 0.7559, 0.4954], ["Hf", 0.3671, 0.3689, 0.5076], ["O", 0.2306, 0.8977, 0.8932], ["Zr", 0.2415, 0.2745, 0.631], ["O", 0.611, 0.1743, 0.7394], ["O", 0.3763, 0.6727, 0.5886], ["O", 0.0124, 0.6507, 0.781], ["Hf", 0.4918, 0.8454, 0.537], ["Hf", 0.4015, 0.1014, 0.7657], ["O", 0.7506, 0.0861, 0.5319], ["Zr", 0.7166, 0.5101, 0.5171], ["Zr", 0.695, 0.8207, 0.7345], ["O", 0.8091, 0.3098, 0.8297], ["O", 0.747, 0.4343, 0.5881], ["O", 0.9898, 0.1394, 0.3525], ["O", 0.7419, 0.3337, 0.4924], ["O", 0.5614, 0.8001, 0.6767], ["O", 0.6407, 0.8065, 0.5754], ["O", 0.0633, 0.5094, 0.3759], ["O", 0.9826, 0.8337, 0.4945], ["Zr", 0.1274, 0.0434, 0.5037], ["O", 0.2165, 0.4113, 0.2806], ["O", 0.8283, 0.4293, 0.6852], ["O", 0.8759, 0.2288, 0.4334], ["O", 0.6335, 0.0131, 0.3685], ["O", 0.5012, 0.4058, 0.8709], ["O", 0.5571, 0.3278, 0.2883], ["O", 0.0436, 0.7674, 0.6685], ["Hf", 0.7911, 0.8599, 0.5216], ["O", 0.3252, 0.1871, 0.4538], ["O", 0.6308, 0.5655, 0.674], ["O", 0.274, 0.6913, 0.7369], ["O", 0.7189, 0.0093, 0.8687], ["O", 0.0432, 0.6254, 0.5577], ["Zr", 0.0583, 0.3494, 0.3297], ["O", 0.2067, 0.9519, 0.7791], ["O", 0.2232, 0.3839, 0.5655], ["Zr", 0.8658, 0.4075, 0.4166], ["O", 0.2017, 0.3835, 0.3893], ["O", 0.579, 0.1945, 0.6412], ["O", 0.4897, 0.481, 0.2263], ["O", 0.0855, 0.2581, 0.6769], ["Hf", 0.2281, 0.5675, 0.4293], ["O", 0.3432, 0.4812, 0.6644], ["O", 0.447, 0.0879, 0.3777], ["O", 0.8774, 0.9014, 0.6967], ["O", 0.9752, 0.0143, 0.566], ["O", 0.6308, 0.6835, 0.7923], ["O", 0.3838, 0.5345, 0.4656], ["O", 0.4125, 0.7132, 0.3896], ["O", 0.2779, 0.1901, 0.5579], ["O", 0.4799, 0.9931, 0.4744], ["Hf", 0.8102, 0.0309, 0.3956], ["Hf", 0.4021, 0.4089, 0.2973], ["Zr", 0.5146, 0.475, 0.7987], ["O", 0.7655, 0.8261, 0.3828], ["H", 0.5963, 0.0533, 0.2222], ["H", 0.0056, 0.653, 0.3473], ["H", 0.5908, 0.3577, 0.2519], ["H", 0.4643, 0.5335, 0.2025], ["H", 0.521, 0.3743, 0.904], ["H", 0.7035, 0.9268, 0.8874], ["H", 0.325, 0.9571, 0.8796], ["H", 0.1737, 0.8877, 0.862]]}, "structure_after_r2scan": {"lattice_angstrom": [[11.0, 0.0, 0.0], [-5.5, 9.526, 0.0], [0.0, 0.0, 24.725]], "sites_fractional": [["Mo", 0.1417, 0.6409, 0.0566], ["S", 0.8077, 0.3065, 0.9933], ["S", 0.8083, 0.308, 0.1199], ["Mo", 0.3076, 0.9738, 0.0568], ["S", 0.9756, 0.6413, 0.9932], ["S", 0.9748, 0.6406, 0.1196], ["Mo", 0.1408, 0.1403, 0.0569], ["S", 0.8077, 0.8078, 0.9936], ["S", 0.808, 0.8068, 0.12], ["Mo", 0.3074, 0.4733, 0.0567], ["S", 0.9739, 0.1399, 0.9936], ["S", 0.9746, 0.141, 0.1202], ["Mo", 0.4741, 0.8074, 0.0575], ["S", 0.1412, 0.4737, 0.9935], ["S", 0.141, 0.4738, 0.1198], ["Mo", 0.4742, 0.3071, 0.0567], ["S", 0.1412, 0.9743, 0.9936], ["S", 0.1409, 0.9736, 0.12], ["Mo", 0.6415, 0.6406, 0.0567], ["S", 0.3071, 0.3067, 0.9935], ["S", 0.3074, 0.3065, 0.1199], ["Mo", 0.8078, 0.974, 0.0572], ["S", 0.4744, 0.6411, 0.9938], ["S", 0.4743, 0.6401, 0.1196], ["Mo", 0.6411, 0.1411, 0.057], ["S", 0.3093, 0.8075, 0.994], ["S", 0.307, 0.8073, 0.1203], ["Mo", 0.8088, 0.474, 0.0563], ["S", 0.4742, 0.1403, 0.9935], ["S", 0.4741, 0.1409, 0.12], ["Mo", 0.9747, 0.8074, 0.0566], ["S", 0.6416, 0.4739, 0.9937], ["S", 0.6425, 0.4735, 0.1195], ["Mo", 0.9744, 0.3071, 0.0567], ["S", 0.6403, 0.9735, 0.9946], ["S", 0.6412, 0.9748, 0.1205], ["O", 0.6049, 0.1042, 0.2583], ["O", 0.8497, 0.3066, 0.3331], ["Hf", 0.9464, 0.3171, 0.6662], ["O", 0.9158, 0.604, 0.4592], ["Zr", 0.9171, 0.7865, 0.413], ["Hf", 0.3825, 0.1005, 0.6042], ["O", 0.1449, 0.2384, 0.4793], ["O", 0.5174, 0.199, 0.5409], ["Zr", 0.6335, 0.2049, 0.3255], ["O", 0.4312, 0.2926, 0.6422], ["Zr", 0.9305, 0.5928, 0.6269], ["Zr", 0.5663, 0.6721, 0.4181], ["Hf", 0.9892, 0.9111, 0.635], ["O", 0.6831, 0.9975, 0.7533], ["Hf", 0.1783, 0.5445, 0.5684], ["Hf", 0.1893, 0.1912, 0.3926], ["O", 0.3347, 0.4731, 0.7838], ["O", 0.7333, 0.6917, 0.4729], ["O", 0.5581, 0.4151, 0.4706], ["O", 0.861, 0.7298, 0.5882], ["Zr", 0.2303, 0.503, 0.7286], ["Hf", 0.6748, 0.1176, 0.8177], ["O", 0.2323, 0.9449, 0.5389], ["Hf", 0.7041, 0.2198, 0.573], ["Hf", 0.9628, 0.2315, 0.5093], ["O", 0.9433, 0.3316, 0.5789], ["O", 0.9364, 0.6828, 0.3524], ["Zr", 0.8729, 0.4605, 0.7747], ["O", 0.4828, 0.0757, 0.8331], ["O", 0.1885, 0.0616, 0.6441], ["O", 0.5006, 0.9818, 0.5961], ["O", 0.0926, 0.5304, 0.6451], ["O", 0.6179, 0.8459, 0.4747], ["O", 0.6752, 0.331, 0.3967], ["O", 0.6932, 0.4675, 0.7658], ["Zr", 0.4287, 0.9154, 0.4039], ["O", 0.2136, 0.7776, 0.4227], ["O", 0.0126, 0.3978, 0.7434], ["O", 0.9034, 0.0256, 0.4685], ["Hf", 0.6099, 0.3767, 0.6899], ["O", 0.081, 0.456, 0.4882], ["Hf", 0.5297, 0.2132, 0.4559], ["O", 0.2993, 0.2266, 0.3298], ["Hf", 0.5294, 0.6337, 0.6261], ["Hf", 0.5806, 0.0203, 0.6826], ["O", 0.3755, 0.9802, 0.6971], ["O", 0.439, 0.2976, 0.7473], ["O", 0.2868, 0.7092, 0.5068], ["O", 0.0921, 0.9849, 0.4131], ["O", 0.7705, 0.1418, 0.6473], ["Hf", 0.1701, 0.796, 0.7352], ["O", 0.5212, 0.5482, 0.3561], ["O", 0.5354, 0.5145, 0.5605], ["Hf", 0.1249, 0.7612, 0.497], ["Hf", 0.3737, 0.3775, 0.5088], ["O", 0.2227, 0.8708, 0.8883], ["Zr", 0.2466, 0.2817, 0.632], ["O", 0.6135, 0.1794, 0.7406], ["O", 0.3808, 0.6774, 0.59], ["O", 0.0151, 0.6578, 0.7799], ["Hf", 0.4952, 0.8505, 0.5386], ["Hf", 0.4038, 0.1071, 0.7667], ["O", 0.7567, 0.0933, 0.5335], ["Zr", 0.7239, 0.52, 0.5192], ["Zr", 0.7031, 0.8305, 0.7364], ["O", 0.81, 0.3152, 0.8309], ["O", 0.7501, 0.4413, 0.5904], ["O", 0.997, 0.1492, 0.3537], ["O", 0.7489, 0.3425, 0.495], ["O", 0.5677, 0.8059, 0.6787], ["O", 0.6453, 0.8135, 0.577], ["O", 0.0693, 0.5175, 0.3774], ["O", 0.9887, 0.842, 0.4951], ["Zr", 0.1335, 0.0514, 0.504], ["O", 0.2251, 0.4207, 0.282], ["O", 0.8326, 0.4331, 0.6866], ["O", 0.882, 0.2356, 0.4361], ["O", 0.6389, 0.022, 0.3703], ["O", 0.5018, 0.4052, 0.87], ["O", 0.5674, 0.3397, 0.2908], ["O", 0.0496, 0.7757, 0.6682], ["Hf", 0.7947, 0.8677, 0.5227], ["O", 0.333, 0.1976, 0.4544], ["O", 0.6372, 0.5718, 0.6748], ["O", 0.2797, 0.6984, 0.7377], ["O", 0.7202, 0.0132, 0.8689], ["O", 0.0469, 0.6319, 0.5597], ["Zr", 0.0652, 0.3589, 0.3301], ["O", 0.209, 0.9575, 0.7792], ["O", 0.2231, 0.3879, 0.5664], ["Zr", 0.874, 0.4146, 0.4195], ["O", 0.2063, 0.3913, 0.3905], ["O", 0.5829, 0.1998, 0.6423], ["O", 0.4917, 0.4827, 0.2259], ["O", 0.0908, 0.2654, 0.678], ["Hf", 0.2337, 0.5743, 0.4307], ["O", 0.3485, 0.4882, 0.6655], ["O", 0.4533, 0.0984, 0.3791], ["O", 0.8823, 0.9094, 0.6959], ["O", 0.9809, 0.0233, 0.5663], ["O", 0.6376, 0.6895, 0.7927], ["O", 0.3898, 0.5414, 0.4664], ["O", 0.4174, 0.7225, 0.392], ["O", 0.2835, 0.1979, 0.5586], ["O", 0.4841, 0.9984, 0.4752], ["Hf", 0.8173, 0.042, 0.3965], ["Hf", 0.4096, 0.4173, 0.2978], ["Zr", 0.5188, 0.4811, 0.7986], ["O", 0.7718, 0.8368, 0.3844], ["H", 0.5965, 0.0642, 0.2231], ["H", 0.0116, 0.6627, 0.3471], ["H", 0.5979, 0.3662, 0.2538], ["H", 0.4654, 0.5313, 0.2002], ["H", 0.5455, 0.401, 0.903], ["H", 0.7039, 0.9298, 0.8872], ["H", 0.3192, 0.9365, 0.8785], ["H", 0.1712, 0.8813, 0.8588]]}, "definitions": "The barrier for holes is the channel's valence edge less the insulator's, and that for electrons is the insulator's conduction edge less the channel's. By our own rule, the glass's valence edge passes over one filled level for every 20 anions, which in oxides usually puts it 0.2 to 0.7 eV under the highest, and with nitrogen can put it further. Its conduction edge passes over up to as many empty levels that are spread over fewer than ten atoms.", "run_times": ["r²SCAN and HSE06 on the channel in our DFT code, 2 runs (3 to 12 atoms): 8 to 30 s each on 16 vCPUs (AMD EPYC, Intel Xeon).", "melt, quench and vibrations of the glass with PET-MAD, 6 runs (99 atoms): 1,323 to 3,395 s each on 4 vCPUs (AMD EPYC, Intel Xeon).", "r²SCAN relaxation of the glass in our DFT code, 6 runs (99 atoms): 97 to 280 s each on 16 vCPUs (AMD EPYC, Intel Xeon).", "levels of the glass in our DFT code, once with HSE06 and twice with dielectric-dependent PBE0, 6 runs (99 atoms): 339 to 911 s each on 16 vCPUs (AMD EPYC, Intel Xeon).", "melt and quench of the film with PET-MAD, 16 runs (117 atoms): 685 to 2,008 s each on 4 vCPUs (AMD EPYC, Intel Xeon).", "relaxation of the sheet on the film with PET-MAD and D3, 16 runs (153 atoms): 316 to 652 s each on 4 vCPUs (AMD EPYC, Intel Xeon).", "r²SCAN+rVV10 relaxation of the stack in our DFT code, 16 runs (153 atoms): 73 to 204 s each on 16 vCPUs (AMD EPYC, Intel Xeon)."]}